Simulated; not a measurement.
{"formula": "CuInTe2", "space_group": "I-42d", "property": "the elastic constants, and the bulk, shear and Young's moduli", "method": {"name": "small strains, starting from the crystal as relaxed in LAK", "program": "VASP 6.6.1", "run_in": "LAK", "as_run": ["VASP strained the relaxed crystal, in LAK."], "in_general": "The cell is strained slightly along each independent direction, its atoms are relaxed, and the elastic constants are read from the stresses, in the ground state's own method and magnetic order. The moduli are Hill's means for a dense polycrystal at 0 K. They say how a perfect crystal gives at first, and nothing of when it yields or breaks. Our DFT code, VASP or ABINIT gives the forces and stresses, and our own scripts fit the constants to them. Outside our DFT code they also relax the atoms, and they correct VASP's stress for its cutoff."}, "notes": ["VASP strained the relaxed crystal, in LAK."], "values": {"bulk_modulus_in_GPa": 43, "shear_modulus_in_GPa": 21, "Young's_modulus_in_GPa": 55}, "structure": {"cell": {"a": 6.367, "c": 12.738}, "sites": [["Cu", "4a", 0, 0, 0], ["In", "4b", 0, 0, 0.5], ["Te", "8d", 0.2185, 0.25, 0.125]], "relaxed_in": "LAK", "starting_structure": "a measured one from the Crystallography Open Database"}, "notes_on_the_results": {"notes": ["Elastic constants in GPa (atoms relaxed under strains of about 1%, x along a and y in the plane of a and b): C₁₁ = 60.0, C₁₂ = 34.0, C₁₃ = 34.3, C₃₃ = 63.6, C₄₄ = 28.8, C₆₆ = 28.8.", "A polycrystal, by Hill's mean: bulk modulus 43.2 GPa, shear modulus 21.2 GPa, Young's modulus 54.7 GPa, Poisson's ratio 0.29."]}, "run_times": {"this_calculation": ["The learned potential PET-OMat, finite-difference Hessian to precondition DFT's relaxation, 4 runs (8 atoms): 8 s each on 4 vCPUs (Intel Xeon), summing to 32 s.", "VASP, LAK relaxation in a fixed cell for the elastic constants, 4 runs (8 atoms, 11×11×11 k-mesh): from 25 min (6 steps) to 88 min (9 steps) on 32 vCPUs, summing to 3.4 h.", "Together these used 110 vCPU-hours."]}}